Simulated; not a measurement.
{"step": "SiH3OCH3* → CH3O* + SiH3*", "face": "ZrSi₂(021)", "about": "Part of a network of reactions for the thermal atomic layer deposition of ZrSi2 on itself. The slab was cut from the crystal at rev-vdW-DF2's lattice (a = 3.698, b = 14.789, c = 3.674 Å), and is 8.9 Å thick, with its lowest 56% of atoms held and Si outermost. In rev-vdW-DF2 it had the lowest surface energy, by only 2.8%, of 36 endings of 9 low-index faces that aren't polar, each in its smallest cell, at chemical potentials midway between those of the film's equilibria with its two neighbouring solids. In rev-vdW-DF2's tests of this slab with Cl, CO and an adatom, a finer k-mesh than the energies' moved an energy of adsorption by up to 0.02 eV (1.3%), a wider cell (where the site was the same) by 0.03 eV (2.3%), and more held layers by 0.10 eV (7.1%), where the percentages are of those energies' mean size. By rev-vdW-DF2's static energies this ending would take up more Si even at the film's Si-poor limit, so a lone fragment here binds to a face that would probably be partly covered.", "method": "Plane-wave PAW DFT in our DFT code. rev-vdW-DF2 made the structures and vibrations, from starts that learned potentials proposed, and r²SCAN+rVV10, optB88-vdW and RPBE are single points on those structures. optB88-vdW is close kin to rev-vdW-DF2, so their agreement shows little, and RPBE has no dispersion, so it binds large fragments too weakly. A star marks what is adsorbed. Each fragment is alone in its cell on a clean face, where a film that grows is crowded and rough. Energies are electronic, with no zero-point energy unless they say so. The slab is Zr18Si36, with its lowest 30 atoms held, in a cell of 0.92 nm² by 25 Å, with a dipole correction. Its k-mesh is 2×2 shifted for structures and 3×3 for energies, which are extrapolated from a Gaussian smearing of 0.2 eV. Each energy had a search for lower electronic states. rev-vdW-DF2's also tested for a magnet, and the other methods have spin only where it found one. Wavenumbers are with the slab held still, so by the reduced mass the stretch of a bond to one of its atoms is too low, by up to about half where that atom is much the lighter. Reactants and products are each at their lowest found, and apart, from runs that aren't among those timed here. For a metal complex that any cycle doses, a whole silane, H2, O2, O3 and N2O, that is only among the forms in which it lands from the gas. Free molecules and solids were relaxed in rev-vdW-DF2 too, in cells and meshes of their own, and each method has one cutoff for them and the slab. Atoms count as bonded within 1.22 times the sum of their covalent radii plus 0.1 Å, and hollows of different stacking aren't told apart.", "search": "The learned potential PET-MAD began 18 scans and 40 guesses with the bonds half made, and refined the lowest, which it also tried at 24 other places. Another learned potential climbed from 32 copies of the lowest tops. DFT tried 3 of the lowest paths, and a lower one may exist. Moves between sites and conformers are taken to be faster than the step. One calculator jumped between all these structures, which is the likely cause of any warning on its trajectory's energy.", "known_errors": ["Against 15 barriers of small molecules on Ru, Rh, Ir and NiAl, derived from measurements (three are those of functionals that match molecular beams, one of them RPBE), the mean absolute error was 0.41 eV (46% of the mean size) in rev-vdW-DF2, 0.50 (55%) in r²SCAN+rVV10, 0.35 (39%) in optB88-vdW and 0.16 (18%) in RPBE. On average rev-vdW-DF2 put the 7 from the gas 0.56 eV (77%) too low, the 5 splittings on the surface 0.29 eV (31%) too low and the 3 recombinations 0.28 eV (22%) too high. In rev-vdW-DF2, 29 differences between them of over 0.2 eV (0.87 on average) were 58% off, and 86% had the right sign. So rev-vdW-DF2 missed our pass mark (0.2 eV and 25%, with differences under 50% off and 85% right in sign). RPBE met it. Trends between faces are barely tested. No measured case had a halogen, a precursor or a large ligand, or was on Mo or a silicide.", "A random 162 steps were searched again on PET-MAD alone, about three times as hard and from another seed. In rev-vdW-DF2 its top was over 0.1 eV lower (about 14% of a typical barrier) in 24, and that much higher in 11. Only 10 of the lower ones were converged saddles that lead to the products, and those were at most 0.5 eV lower.", "As a test of the program alone, VASP made r²SCAN+rVV10 single points on the same structures for 1099 steps of smaller fragments without spin. Its barriers differed from our DFT code's by a mean 0.004 eV (0.6% of their mean size), and by at most 0.03."], "outcome": "The top is a saddle that was converged on DFT's forces, with a negative curvature along its mode. DFT relaxations from its two sides gave the structures before and after it. Those could stop at 0.05 eV/Å, so either may be a shelf and no true minimum.", "top_above_the_reactants_eV": {"rev-vdW-DF2": 0.22, "r²SCAN+rVV10": 0.23, "optB88-vdW": 0.21, "RPBE": 0.2, "range": "0.03 eV, 14% of their mean size (0.02 eV without RPBE)"}, "top_above_the_free_molecule_eV": {"rev-vdW-DF2": -0.68, "r²SCAN+rVV10": -0.82, "optB88-vdW": -0.58, "RPBE": 0.33, "range": "1.15 eV, 191% of their mean size (0.24 eV without RPBE)", "signs": "differ, but only by RPBE's"}, "reaction_energy_eV": {"rev-vdW-DF2": -1.23, "r²SCAN+rVV10": -1.26, "optB88-vdW": -1.31, "RPBE": -1.33, "range": "0.10 eV, 8% of their mean size (0.08 eV without RPBE)", "signs": "agree"}, "rates": {"about": "By transition-state theory, at kT/h over the highest in free energy of the top and the two sides, with no tunnelling, diffusion or count of equivalent paths. Where two fragments meet, a constant is per site, and is to be multiplied by both coverages. The adsorbate's atoms vibrate harmonically on a rigid slab, with imaginary modes and those under 50 cm⁻¹ raised to that, which understates the entropy of what is loosely bound.", "°C": [200, 300, 400], "forward": {"rev-vdW-DF2_zero_point_change_to_the_top_eV": -0.05, "rev-vdW-DF2_prefactor_over_the_top_at_300_°C_per_s": "1.5e+13", "log10_rate_constant_per_s": {"rev-vdW-DF2": [11.3, 11.7, 11.9], "r²SCAN+rVV10": [11.1, 11.5, 11.8], "optB88-vdW": [11.4, 11.7, 12.0], "RPBE": [11.5, 11.8, 12.1], "range": [0.4, 0.3, 0.3], "range_without_RPBE": [0.3, 0.2, 0.2]}}, "backward": {"rev-vdW-DF2_zero_point_change_to_the_top_eV": -0.03, "rev-vdW-DF2_prefactor_over_the_top_at_300_°C_per_s": "1.2e+12", "log10_rate_constant_per_s": {"rev-vdW-DF2": [-3.0, -0.3, 1.5], "r²SCAN+rVV10": [-3.4, -0.7, 1.2], "optB88-vdW": [-3.7, -0.9, 1.0], "RPBE": [-3.8, -1.0, 0.9], "range": [0.8, 0.7, 0.6], "range_without_RPBE": [0.7, 0.6, 0.5]}}, "from_the_gas": {"about": "Of an ideal gas that is trapped at every collision, and then either leaves or takes this step, on 15 sites a nm².", "collisions_per_site_and_s_at_10_Pa": [10000.0, 9300.0, 8600.0], "log10_chance_per_collision": {"rev-vdW-DF2": [0.0, -0.1, -0.3], "r²SCAN+rVV10": [0.0, 0.0, 0.0], "optB88-vdW": [0.0, -0.3, -0.8], "RPBE": [-8.8, -8.1, -7.6], "range": [8.8, 8.1, 7.6], "range_without_RPBE": [0.0, 0.3, 0.8]}}}, "in_rev-vdW-DF2": {"apart": {"SiH3OCH3*": "O to 1 Si; Si to 2 Si and 2 Zr; H to 1 Zr (×2)", "CH3O*": "O to 1 Si and 1 Zr", "SiH3*": "Si to 1 Si and 1 Zr; H to 1 Zr"}, "along_the_path": {"before": {"eV_against_the_top_on_the_structures_mesh": -0.22, "parting_O5–Si6_Å": 1.87, "bonded": "O to 1 Si; Si to 2 Si and 2 Zr; H to 1 Zr (×2)"}, "top": {"eV_against_the_top_on_the_structures_mesh": 0.0, "parting_O5–Si6_Å": 2.45, "bonded": "O to 1 Si; Si to 2 Si and 2 Zr; H to 1 Zr (×2)"}, "after": {"eV_against_the_top_on_the_structures_mesh": -0.6, "parting_O5–Si6_Å": 3.23, "bonded": "O to 1 Si and 1 Zr; Si to 2 Si and 2 Zr; H to 1 Zr (×2)"}}, "at_the_top": {"bonds_to_the_slab_Å": {"O5–Si(s)": [1.73], "Si6–Si(s)": [2.29, 2.58], "Si6–Zr(s)": [2.84, 2.88], "H7–Zr(s)": [2.04], "H8–Zr(s)": [2.06]}, "own_bonds_Å": {"C1–H2": 1.1, "C1–H3": 1.1, "C1–H4": 1.1, "C1–O5": 1.44, "Si6–H7": 1.65, "Si6–H8": 1.65, "Si6–H9": 1.49}, "bader_charge_e": -1.09, "bader_charges_e": {"C1": 0.45, "H2": 0.02, "H3": 0.03, "H4": 0.02, "O5": -1.34, "Si6": 1.53, "H7": -0.6, "H8": -0.6, "H9": -0.6}, "work_function_eV": {"clean": 4.95, "with_it": 4.39}, "d_band_centre_of_the_bonded_atoms_when_clean_eV": 1.29, "largest_move_of_a_slab_atom_Å": 0.34, "wavenumbers_cm-1": "200i 45i 103 140 189 216 244 319 457 560 580 625 649 994 1126 1143 1247 1270 1316 1353 1422 1426 1435 2138 2910 2985 3011", "structure_Å": "C1 0.00 0.00 1.95; H2 0.85 0.64 1.68; H3 0.15 -0.42 2.96; H4 -0.92 0.61 1.94; O5 -0.13 -1.11 1.04; Si6 1.95 -2.41 1.00; H7 0.79 -3.56 0.79; H8 2.56 -0.89 0.81; H9 1.85 -2.34 2.49; Si(s) 0.31 -1.25 -0.62; Zr(s) 1.02 -3.93 -1.21; Zr(s) 3.05 -0.91 -1.19; Si(s) 3.73 -3.55 0.12"}}, "notes": ["In RPBE the reactant lies above the free molecule at this structure, so that method's rates here mean little."], "run_times": ["a search for a fragment's poses with the learned potential PET-MAD (63 atoms): 513 s on 16 vCPUs (Intel Xeon).", "a search for a step's saddles with the learned potential PET-MAD (63 atoms): 810 s on 16 vCPUs (AMD EPYC).", "rev-vdW-DF2 search for a saddle and its ends in our DFT code, with the learned potential PET-MAD choosing the steps, 2 runs (63 atoms): 294 to 696 s each on 16 vCPUs (Intel Xeon).", "rev-vdW-DF2 relaxation of a slab in our DFT code (54 atoms): 18 s on 16 vCPUs (AMD EPYC).", "rev-vdW-DF2 single point on a slab in our DFT code, with a search for lower electronic states, 3 runs (54 to 63 atoms): 11 to 269 s each on 16 vCPUs (AMD EPYC, Intel Xeon).", "r²SCAN+rVV10 single point on a slab in our DFT code, with a search for lower electronic states, 2 runs (54 to 63 atoms): 105 to 129 s each on 16 vCPUs (Intel Xeon).", "optB88-vdW single point on a slab in our DFT code, with a search for lower electronic states, 2 runs (54 to 63 atoms): 29 to 50 s each on 16 vCPUs (Intel Xeon).", "RPBE single point on a slab in our DFT code, with a search for lower electronic states, 2 runs (54 to 63 atoms): 16 to 18 s each on 16 vCPUs (AMD EPYC).", "searches for saddles and their ends with a learned potential, and not DFT (63 atoms): 25 s on one shared H100.", "rev-vdW-DF2 force constants of an adsorbate by finite differences in our DFT code, 2 runs (63 atoms): 193 to 289 s each on 16 vCPUs (AMD EPYC)."]}